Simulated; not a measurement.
{"material": "amorphous Si₀.₈B₀.₂O₀.₇₆N₀.₇₆ on GaN", "family": "amorphous insulators on GaN and silicon carbide", "design": {"channel": "GaN", "host": "Si", "guest": "B", "share": 0.2, "nitrogen": 0.5}, "what": "one periodic stack of amorphous Si₀.₈B₀.₂O₀.₇₆N₀.₇₆ and GaN(0001), with two interfaces", "formula": "Ga120B11H18N165O46Si44", "method": "Quenched from the melt with the learned potential PET-MAD, and partly relaxed in r²SCAN with the channel's inner planes held. The barriers use this stack's line-up, HSE06 edges for the channel, and dielectric-dependent PBE0 edges for the vibrating glass. The channel is two mirrored halves, whose backs are capped with hydrogen and face each other across a gap.", "check_against_measurements": {"summary": "Barriers for holes were compared with 18 photoemission values from three groups, mostly of simple oxides on GaN. A change of insulator within one group's values was 0.63 eV off, against 1.03 eV for predicting no change, but among the metal oxides alone it was hardly better than predicting no change. Barriers for electrons failed the same check (1.6 eV off, no better than no change), and oxynitrides, the interface's own dipole and the other properties are unchecked.", "properties": {"barrier for holes": {"bar": "missed, with an error in a change of 0.63 eV, where 0.5 was allowed and predicting no change gives 1.03", "least_change_taken_as_resolved": "0.65 eV"}}, "failed": {"barrier for electrons": "an error in a change of 1.63 eV, against a bar of 0.50 and 1.60 for predicting no change"}}, "known_limit": "Against 12 measured cases on GaN and SiC, ten of this method's conduction edges were within about 0.8 eV, as often high as low. MgO's was about 3 eV too low, and that of an oxide of Al and Ti 1.5 eV too high. So a change in the barrier for electrons between insulators was no better than predicting none.", "caveats": ["By our own rule, a cell is partly crystallised if its cations' strongest Bragg peak is over half a perfect crystal's. Glassy ones have 0.15 to 0.4 of it, and some lie between.", "The hybrid's gaps of these glasses can miss those of real films by about 2 eV either way. Silica's is 9.9 eV against a measured 8.9 (Afanas'ev and Stesmans, 2000), and MgO's barriers on GaN are 2.3 eV for holes and 0.1 for electrons, against a measured 1.2 and 2.8 (Supardan and colleagues, 2019)."], "against_photoemission": "This very pair wasn't compared. In the check's SiO₂ on GaN, the barrier for holes is within 0.1 eV of the median of 2 series of measurements (whose values span 1.2 eV). In the check's Si₃N₄ on GaN, the barrier for holes is 0.53 eV above one group's measured value. Nitrogen moves the valence edge, and this design may miss by another amount.", "quench_ps": 13.8, "partly_crystallised": false, "strongest_bragg_peak_of_the_cations": 0.198, "barriers_ev": {"electrons": 3.455, "holes": 0.087}, "r2scan_gap_at_one_k_point_ev": 0.238, "largest_force_left_ev_angstrom": 0.062, "structure_from_learned_potential": {"lattice_angstrom": [[9.567, 5.524, 0.0], [-9.567, 5.524, 0.0], [0.0, 0.0, 47.895]], "sites_fractional": [["Ga", 0.0027, 0.4952, 0.5834], ["Ga", 0.1751, 0.8336, 0.5852], ["Ga", 0.0052, 0.9938, 0.585], ["Ga", 0.1632, 0.3293, 0.5862], ["Ga", 0.3443, 0.6737, 0.5836], ["Ga", 0.3401, 0.1683, 0.587], ["Ga", 0.5112, 0.5066, 0.5889], ["Ga", 0.6777, 0.8435, 0.5867], ["Ga", 0.4949, 0.9852, 0.5887], ["Ga", 0.6701, 0.3319, 0.582], ["Ga", 0.8353, 0.6587, 0.5852], ["Ga", 0.8384, 0.1669, 0.5787], ["N", 0.1732, 0.6652, 0.5729], ["N", 0.3397, 0.0006, 0.5729], ["N", 0.171, 0.1652, 0.5737], ["N", 0.3375, 0.5, 0.5755], ["N", 0.5096, 0.8333, 0.571], ["N", 0.5043, 0.3377, 0.5721], ["N", 0.6746, 0.6733, 0.5738], ["N", 0.8432, 0.0026, 0.5712], ["N", 0.6635, 0.1572, 0.5743], ["N", 0.8364, 0.4964, 0.5701], ["N", 0.0058, 0.8264, 0.5712], ["N", 0.0034, 0.3313, 0.569], ["Ga", 0.1675, 0.6671, 0.5312], ["Ga", 0.3343, 0.0006, 0.532], ["Ga", 0.1674, 0.1662, 0.5321], ["Ga", 0.3345, 0.4996, 0.5323], ["Ga", 0.5019, 0.834, 0.5308], ["Ga", 0.4994, 0.3342, 0.5316], ["Ga", 0.6674, 0.6674, 0.5323], ["Ga", 0.8343, 0.9983, 0.5305], ["Ga", 0.6643, 0.1646, 0.5311], ["Ga", 0.8338, 0.5005, 0.5303], ["Ga", 0.0006, 0.832, 0.5311], ["Ga", 0.0016, 0.3341, 0.5294], ["N", 0.0, 0.5, 0.5182], ["N", 0.1667, 0.8333, 0.5182], ["N", 0.0, 0.0, 0.5182], ["N", 0.1667, 0.3333, 0.5182], ["N", 0.3333, 0.6667, 0.5182], ["N", 0.3333, 0.1667, 0.5182], ["N", 0.5, 0.5, 0.5182], ["N", 0.6667, 0.8333, 0.5182], ["N", 0.5, 0.0, 0.5182], ["N", 0.6667, 0.3333, 0.5182], ["N", 0.8333, 0.6667, 0.5182], ["N", 0.8333, 0.1667, 0.5182], ["Ga", 0.0, 0.5, 0.4774], ["Ga", 0.1667, 0.8333, 0.4774], ["Ga", 0.0, 0.0, 0.4774], ["Ga", 0.1667, 0.3333, 0.4774], ["Ga", 0.3333, 0.6667, 0.4774], ["Ga", 0.3333, 0.1667, 0.4774], ["Ga", 0.5, 0.5, 0.4774], ["Ga", 0.6667, 0.8333, 0.4774], ["Ga", 0.5, 0.0, 0.4774], ["Ga", 0.6667, 0.3333, 0.4774], ["Ga", 0.8333, 0.6667, 0.4774], ["Ga", 0.8333, 0.1667, 0.4774], ["N", 0.1667, 0.6667, 0.464], ["N", 0.3333, 1.0, 0.464], ["N", 0.1667, 0.1667, 0.464], ["N", 0.3333, 0.5, 0.464], ["N", 0.5, 0.8333, 0.464], ["N", 0.5, 0.3333, 0.464], ["N", 0.6667, 0.6667, 0.464], ["N", 0.8333, 1.0, 0.464], ["N", 0.6667, 0.1667, 0.464], ["N", 0.8333, 0.5, 0.464], ["N", 0.0, 0.8333, 0.464], ["N", 1.0, 0.3333, 0.464], ["Ga", 0.1667, 0.6667, 0.4231], ["Ga", 0.3333, 1.0, 0.4231], ["Ga", 0.1667, 0.1667, 0.4231], ["Ga", 0.3333, 0.5, 0.4231], ["Ga", 0.5, 0.8333, 0.4231], ["Ga", 0.5, 0.3333, 0.4231], ["Ga", 0.6667, 0.6667, 0.4231], ["Ga", 0.8333, 1.0, 0.4231], ["Ga", 0.6667, 0.1667, 0.4231], ["Ga", 0.8333, 0.5, 0.4231], ["Ga", 0.0, 0.8333, 0.4231], ["Ga", 1.0, 0.3333, 0.4231], ["N", 0.0, 0.5, 0.4098], ["N", 0.1667, 0.8333, 0.4098], ["N", 0.0, 0.0, 0.4098], ["N", 0.1667, 0.3333, 0.4098], ["N", 0.3333, 0.6667, 0.4098], ["N", 0.3333, 0.1667, 0.4098], ["N", 0.5, 0.5, 0.4098], ["N", 0.6667, 0.8333, 0.4098], ["N", 0.5, 0.0, 0.4098], ["N", 0.6667, 0.3333, 0.4098], ["N", 0.8333, 0.6667, 0.4098], ["N", 0.8333, 0.1667, 0.4098], ["Ga", 0.0, 0.5, 0.3689], ["Ga", 0.1667, 0.8333, 0.3689], ["Ga", 0.0, 0.0, 0.3689], ["Ga", 0.1667, 0.3333, 0.3689], ["Ga", 0.3333, 0.6667, 0.3689], ["Ga", 0.3333, 0.1667, 0.3689], ["Ga", 0.5, 0.5, 0.3689], ["Ga", 0.6667, 0.8333, 0.3689], ["Ga", 0.5, 0.0, 0.3689], ["Ga", 0.6667, 0.3333, 0.3689], ["Ga", 0.8333, 0.6667, 0.3689], ["Ga", 0.8333, 0.1667, 0.3689], ["N", 0.1667, 0.6667, 0.3555], ["N", 0.3333, 1.0, 0.3555], ["N", 0.1667, 0.1667, 0.3555], ["N", 0.3333, 0.5, 0.3555], ["N", 0.5, 0.8333, 0.3555], ["N", 0.5, 0.3333, 0.3555], ["N", 0.6667, 0.6667, 0.3555], ["N", 0.8333, 1.0, 0.3555], ["N", 0.6667, 0.1667, 0.3555], ["N", 0.8333, 0.5, 0.3555], ["N", 0.0, 0.8333, 0.3555], ["N", 1.0, 0.3333, 0.3555], ["H", 0.3333, 1.0, 0.3342], ["H", 0.1667, 0.1667, 0.3342], ["H", 0.3333, 0.5, 0.3342], ["H", 0.5, 0.8333, 0.3342], ["H", 0.6667, 0.6667, 0.3342], ["H", 0.6667, 0.1667, 0.3342], ["H", 0.8333, 0.5, 0.3342], ["H", 0.0, 0.8333, 0.3342], ["H", 1.0, 0.3333, 0.3342], ["Ga", 0.9902, 0.4993, 0.9989], ["Ga", 0.1658, 0.8393, 0.9997], ["Ga", 0.9977, 0.9975, 0.0012], ["Ga", 0.1679, 0.3414, 0.0014], ["Ga", 0.332, 0.6789, 0.996], ["Ga", 0.3279, 0.1785, 0.0013], ["Ga", 0.5186, 0.5111, 0.999], ["Ga", 0.6643, 0.8439, 0.0072], ["Ga", 0.5031, 0.0296, 0.9981], ["Ga", 0.6562, 0.3231, 0.9988], ["Ga", 0.8182, 0.6602, 0.0005], ["Ga", 0.8379, 0.1731, 0.0009], ["N", 0.1617, 0.6667, 0.0118], ["N", 0.3305, 0.0094, 0.0136], ["N", 0.1597, 0.1688, 0.0143], ["N", 0.3446, 0.5137, 0.01], ["N", 0.4977, 0.8492, 0.0107], ["N", 0.5005, 0.3411, 0.0141], ["N", 0.6653, 0.6792, 0.0161], ["N", 0.8352, 0.0052, 0.0142], ["N", 0.674, 0.1713, 0.0151], ["N", 0.8227, 0.4954, 0.013], ["N", 0.9922, 0.8257, 0.0131], ["N", 0.0015, 0.3411, 0.0137], ["Ga", 0.1655, 0.666, 0.0532], ["Ga", 0.3332, 0.0011, 0.0541], ["Ga", 0.1664, 0.1669, 0.0547], ["Ga", 0.3362, 0.5029, 0.0529], ["Ga", 0.4971, 0.8352, 0.0539], ["Ga", 0.5008, 0.3344, 0.0544], ["Ga", 0.6666, 0.6667, 0.056], ["Ga", 0.8353, 0.0023, 0.0553], ["Ga", 0.6675, 0.1673, 0.0548], ["Ga", 0.8319, 0.4984, 0.0538], ["Ga", 0.9991, 0.8315, 0.054], ["Ga", 0.0001, 0.3348, 0.0543], ["N", 0.0, 0.5, 0.0676], ["N", 0.1667, 0.8333, 0.0676], ["N", 0.0, 0.0, 0.0676], ["N", 0.1667, 0.3333, 0.0676], ["N", 0.3333, 0.6667, 0.0676], ["N", 0.3333, 0.1667, 0.0676], ["N", 0.5, 0.5, 0.0676], ["N", 0.6667, 0.8333, 0.0676], ["N", 0.5, 0.0, 0.0676], ["N", 0.6667, 0.3333, 0.0676], ["N", 0.8333, 0.6667, 0.0676], ["N", 0.8333, 0.1667, 0.0676], ["Ga", 0.0, 0.5, 0.1085], ["Ga", 0.1667, 0.8333, 0.1085], ["Ga", 0.0, 0.0, 0.1085], ["Ga", 0.1667, 0.3333, 0.1085], ["Ga", 0.3333, 0.6667, 0.1085], ["Ga", 0.3333, 0.1667, 0.1085], ["Ga", 0.5, 0.5, 0.1085], ["Ga", 0.6667, 0.8333, 0.1085], ["Ga", 0.5, 0.0, 0.1085], ["Ga", 0.6667, 0.3333, 0.1085], ["Ga", 0.8333, 0.6667, 0.1085], ["Ga", 0.8333, 0.1667, 0.1085], ["N", 0.1667, 0.6667, 0.1218], ["N", 0.3333, 1.0, 0.1218], ["N", 0.1667, 0.1667, 0.1218], ["N", 0.3333, 0.5, 0.1218], ["N", 0.5, 0.8333, 0.1218], ["N", 0.5, 0.3333, 0.1218], ["N", 0.6667, 0.6667, 0.1218], ["N", 0.8333, 1.0, 0.1218], ["N", 0.6667, 0.1667, 0.1218], ["N", 0.8333, 0.5, 0.1218], ["N", 0.0, 0.8333, 0.1218], ["N", 1.0, 0.3333, 0.1218], ["Ga", 0.1667, 0.6667, 0.1627], ["Ga", 0.3333, 1.0, 0.1627], ["Ga", 0.1667, 0.1667, 0.1627], ["Ga", 0.3333, 0.5, 0.1627], ["Ga", 0.5, 0.8333, 0.1627], ["Ga", 0.5, 0.3333, 0.1627], ["Ga", 0.6667, 0.6667, 0.1627], ["Ga", 0.8333, 1.0, 0.1627], ["Ga", 0.6667, 0.1667, 0.1627], ["Ga", 0.8333, 0.5, 0.1627], ["Ga", 0.0, 0.8333, 0.1627], ["Ga", 1.0, 0.3333, 0.1627], ["N", 0.0, 0.5, 0.176], ["N", 0.1667, 0.8333, 0.176], ["N", 0.0, 0.0, 0.176], ["N", 0.1667, 0.3333, 0.176], ["N", 0.3333, 0.6667, 0.176], ["N", 0.3333, 0.1667, 0.176], ["N", 0.5, 0.5, 0.176], ["N", 0.6667, 0.8333, 0.176], ["N", 0.5, 0.0, 0.176], ["N", 0.6667, 0.3333, 0.176], ["N", 0.8333, 0.6667, 0.176], ["N", 0.8333, 0.1667, 0.176], ["Ga", 0.0, 0.5, 0.2169], ["Ga", 0.1667, 0.8333, 0.2169], ["Ga", 0.0, 0.0, 0.2169], ["Ga", 0.1667, 0.3333, 0.2169], ["Ga", 0.3333, 0.6667, 0.2169], ["Ga", 0.3333, 0.1667, 0.2169], ["Ga", 0.5, 0.5, 0.2169], ["Ga", 0.6667, 0.8333, 0.2169], ["Ga", 0.5, 0.0, 0.2169], ["Ga", 0.6667, 0.3333, 0.2169], ["Ga", 0.8333, 0.6667, 0.2169], ["Ga", 0.8333, 0.1667, 0.2169], ["N", 0.1667, 0.6667, 0.2303], ["N", 0.3333, 1.0, 0.2303], ["N", 0.1667, 0.1667, 0.2303], ["N", 0.3333, 0.5, 0.2303], ["N", 0.5, 0.8333, 0.2303], ["N", 0.5, 0.3333, 0.2303], ["N", 0.6667, 0.6667, 0.2303], ["N", 0.8333, 1.0, 0.2303], ["N", 0.6667, 0.1667, 0.2303], ["N", 0.8333, 0.5, 0.2303], ["N", 0.0, 0.8333, 0.2303], ["N", 1.0, 0.3333, 0.2303], ["H", 0.3333, 1.0, 0.2516], ["H", 0.1667, 0.1667, 0.2516], ["H", 0.3333, 0.5, 0.2516], ["H", 0.5, 0.8333, 0.2516], ["H", 0.6667, 0.6667, 0.2516], ["H", 0.6667, 0.1667, 0.2516], ["H", 0.8333, 0.5, 0.2516], ["H", 0.0, 0.8333, 0.2516], ["H", 1.0, 0.3333, 0.2516], ["O", 0.0603, 0.7463, 0.7504], ["N", 0.4928, 0.9926, 0.8764], ["N", 0.6776, 0.5661, 0.9687], ["N", 0.5457, 0.1794, 0.9682], ["N", 0.2406, 0.9425, 0.8521], ["Si", 0.052, 0.5718, 0.8765], ["O", 0.5604, 0.7344, 0.7974], ["O", 0.8256, 0.5172, 0.7595], ["N", 0.6048, 0.9744, 0.8257], ["N", 0.9534, 0.9105, 0.6213], ["N", 0.8665, 0.8108, 0.7667], ["Si", 0.3437, 0.623, 0.6739], ["N", 0.4769, 0.2615, 0.8486], ["Si", 0.2173, 0.1389, 0.7831], ["O", 0.8376, 0.1669, 0.9634], ["O", 0.3067, 0.6194, 0.8193], ["Si", 0.2517, 0.7911, 0.9419], ["N", 0.8746, 0.6296, 0.6247], ["O", 0.2308, 0.4593, 0.6762], ["Si", 0.1863, 0.6317, 0.8345], ["O", 0.2632, 0.7102, 0.6646], ["N", 0.5617, 0.9094, 0.6798], ["N", 0.0131, 0.856, 0.8236], ["Si", 0.9256, 0.3042, 0.8358], ["B", 0.1342, 0.8441, 0.8319], ["N", 0.6753, 0.3826, 0.7202], ["Si", 0.5149, 0.0315, 0.6882], ["O", 0.9294, 0.056, 0.6611], ["O", 0.2006, 0.8717, 0.9625], ["N", 0.0281, 0.4828, 0.8441], ["O", 0.3021, 0.4039, 0.9194], ["O", 0.1182, 0.1446, 0.9248], ["Si", 0.9128, 0.1038, 0.8066], ["Si", 0.6315, 0.6703, 0.875], ["O", 0.9703, 0.3129, 0.6604], ["B", 0.9326, 0.3823, 0.6791], ["Si", 0.9184, 0.8972, 0.8474], ["B", 0.5377, 0.0215, 0.8055], ["O", 0.2046, 0.1151, 0.6692], ["N", 0.5174, 0.2866, 0.6689], ["Si", 0.4139, 0.5856, 0.8029], ["B", 0.7613, 0.3929, 0.7438], ["Si", 0.8481, 0.4702, 0.6361], ["O", 0.6804, 0.3427, 0.8931], ["N", 0.8546, 0.226, 0.8031], ["N", 0.3444, 0.2373, 0.9603], ["N", 0.3722, 0.9984, 0.6675], ["O", 0.1135, 0.6632, 0.9273], ["Si", 0.5947, 0.6141, 0.6562], ["B", 0.4757, 0.9502, 0.9061], ["N", 0.7836, 0.2264, 0.8596], ["Si", 0.9994, 0.9059, 0.7904], ["O", 0.9973, 0.686, 0.8783], ["Si", 0.2305, 0.2777, 0.943], ["Si", 0.7849, 0.8955, 0.7526], ["Si", 0.6692, 0.3257, 0.6873], ["N", 0.8234, 0.9317, 0.8226], ["O", 0.988, 0.8805, 0.9129], ["N", 0.02, 0.2166, 0.8345], ["Si", 0.9811, 0.9968, 0.9329], ["O", 0.3343, 0.5164, 0.7749], ["N", 0.8097, 0.6614, 0.7176], ["N", 0.7271, 0.8513, 0.719], ["N", 0.4755, 0.6722, 0.6495], ["N", 0.5767, 0.0574, 0.7764], ["Si", 0.6299, 0.5155, 0.7175], ["N", 0.5833, 0.5323, 0.6853], ["Si", 0.3668, 0.3238, 0.8359], ["Si", 0.3531, 0.4282, 0.7498], ["O", 0.4108, 0.2593, 0.9015], ["Si", 0.6894, 0.9098, 0.9075], ["Si", 0.5494, 0.8501, 0.6445], ["B", 0.0989, 0.186, 0.8544], ["Si", 0.8207, 0.7944, 0.6982], ["B", 0.819, 0.127, 0.9371], ["O", 0.9285, 0.4709, 0.9616], ["O", 0.0385, 0.0458, 0.8623], ["O", 0.0764, 0.2034, 0.7022], ["B", 0.7502, 0.586, 0.9458], ["O", 0.783, 0.2836, 0.7512], ["O", 0.3366, 0.7298, 0.959], ["N", 0.5178, 0.4975, 0.7418], ["N", 0.9676, 0.4394, 0.6205], ["O", 0.4353, 0.0435, 0.8142], ["N", 0.7604, 0.771, 0.6638], ["B", 0.4472, 0.2062, 0.9591], ["O", 0.4377, 0.4706, 0.8196], ["O", 0.1522, 0.7436, 0.8185], ["O", 0.7777, 0.1922, 0.9174], ["O", 0.6241, 0.7409, 0.9048], ["N", 0.8329, 0.0066, 0.9268], ["N", 0.1658, 0.8383, 0.6268], ["N", 0.389, 0.1991, 0.6246], ["B", 0.0156, 0.3529, 0.6335], ["Si", 0.3078, 0.8714, 0.876], ["Si", 0.4672, 0.9635, 0.7496], ["N", 0.8137, 0.039, 0.7692], ["O", 0.3046, 0.8713, 0.7578], ["O", 0.5683, 0.9334, 0.9218], ["Si", 0.8014, 0.2985, 0.8925], ["O", 0.9838, 0.958, 0.9646], ["O", 0.662, 0.1751, 0.6846], ["Si", 0.3562, 0.1406, 0.6589], ["N", 0.3302, 0.89, 0.9124], ["Si", 0.3546, 0.3672, 0.8914], ["N", 0.2276, 0.6923, 0.8684], ["O", 0.9864, 0.924, 0.6977], ["Si", 0.1328, 0.3701, 0.703], ["O", 0.423, 0.6677, 0.704], ["O", 0.0971, 0.3071, 0.6218], ["N", 0.8134, 0.7562, 0.8702], ["O", 0.2306, 0.4214, 0.7296], ["O", 0.4714, 0.0408, 0.7205], ["N", 0.833, 0.4299, 0.6707], ["O", 0.0014, 0.4043, 0.7042], ["O", 0.1559, 0.3309, 0.9639], ["N", 0.8404, 0.6062, 0.9243], ["N", 0.5299, 0.4901, 0.8789], ["Si", 0.0538, 0.0778, 0.6823], ["Si", 0.757, 0.1611, 0.7731], ["Si", 0.5607, 0.8176, 0.7099], ["N", 0.9539, 0.4471, 0.9009], ["Si", 0.9573, 0.5364, 0.9313], ["O", 0.7199, 0.9711, 0.8756], ["Si", 0.999, 0.7929, 0.6297], ["O", 0.0407, 0.0797, 0.7907], ["N", 0.2866, 0.1766, 0.8152], ["N", 0.6989, 0.9139, 0.6247], ["O", 0.5259, 0.8623, 0.7397], ["N", 0.559, 0.5052, 0.6272], ["B", 0.1784, 0.8632, 0.7603], ["Si", 0.6479, 0.0478, 0.8589], ["Si", 0.3605, 0.0978, 0.8352], ["Si", 0.301, 0.8517, 0.6464], ["Si", 0.5449, 0.3363, 0.8803], ["Si", 0.5366, 0.3472, 0.6355], ["N", 0.1601, 0.9682, 0.7741], ["O", 0.6861, 0.3546, 0.6222], ["O", 0.5794, 0.7282, 0.849], ["N", 0.433, 0.8749, 0.6236], ["Si", 0.9069, 0.7332, 0.8972], ["N", 0.2464, 0.3006, 0.8624], ["Si", 0.8905, 0.6793, 0.7483], ["Si", 0.6429, 0.8413, 0.8233], ["Si", 0.8336, 0.9174, 0.6428], ["O", 0.2799, 0.2602, 0.7608]]}, "structure_after_r2scan": {"lattice_angstrom": [[9.567, 5.524, 0.0], [-9.567, 5.524, 0.0], [0.0, 0.0, 47.895]], "sites_fractional": [["Ga", 0.0018, 0.4931, 0.5843], ["Ga", 0.1706, 0.8305, 0.5857], ["Ga", 0.0025, 0.9903, 0.5857], ["Ga", 0.1628, 0.3282, 0.5866], ["Ga", 0.3456, 0.6787, 0.5875], ["Ga", 0.3371, 0.1646, 0.587], ["Ga", 0.5081, 0.5021, 0.5897], ["Ga", 0.6752, 0.8404, 0.5868], ["Ga", 0.4922, 0.981, 0.5885], ["Ga", 0.6676, 0.3291, 0.5826], ["Ga", 0.8326, 0.6547, 0.5858], ["Ga", 0.8391, 0.1667, 0.5801], ["N", 0.1725, 0.6638, 0.5735], ["N", 0.3368, 0.9965, 0.5729], ["N", 0.1683, 0.1623, 0.5737], ["N", 0.3366, 0.5015, 0.5763], ["N", 0.5091, 0.8315, 0.5708], ["N", 0.5021, 0.3342, 0.5721], ["N", 0.6721, 0.6696, 0.5739], ["N", 0.8419, 0.0012, 0.5717], ["N", 0.6627, 0.1553, 0.5744], ["N", 0.8345, 0.493, 0.5704], ["N", 0.0028, 0.8235, 0.5712], ["N", 0.0031, 0.3305, 0.5692], ["Ga", 0.1681, 0.6669, 0.5321], ["Ga", 0.3338, 0.9998, 0.5322], ["Ga", 0.1669, 0.166, 0.5324], ["Ga", 0.3345, 0.5009, 0.5333], ["Ga", 0.5012, 0.8331, 0.5312], ["Ga", 0.4992, 0.3341, 0.5318], ["Ga", 0.6671, 0.6669, 0.5327], ["Ga", 0.8343, 0.9985, 0.531], ["Ga", 0.6643, 0.1641, 0.5316], ["Ga", 0.8338, 0.5002, 0.5307], ["Ga", 0.0004, 0.8316, 0.5313], ["Ga", 0.0014, 0.3341, 0.5298], ["N", 0.0, 0.5, 0.5182], ["N", 0.1667, 0.8333, 0.5182], ["N", 0.0, 0.0, 0.5182], ["N", 0.1667, 0.3333, 0.5182], ["N", 0.3333, 0.6667, 0.5182], ["N", 0.3333, 0.1667, 0.5182], ["N", 0.5, 0.5, 0.5182], ["N", 0.6667, 0.8333, 0.5182], ["N", 0.5, 0.0, 0.5182], ["N", 0.6667, 0.3333, 0.5182], ["N", 0.8333, 0.6667, 0.5182], ["N", 0.8333, 0.1667, 0.5182], ["Ga", 0.0, 0.5, 0.4774], ["Ga", 0.1667, 0.8333, 0.4774], ["Ga", 0.0, 0.0, 0.4774], ["Ga", 0.1667, 0.3333, 0.4774], ["Ga", 0.3333, 0.6667, 0.4774], ["Ga", 0.3333, 0.1667, 0.4774], ["Ga", 0.5, 0.5, 0.4774], ["Ga", 0.6667, 0.8333, 0.4774], ["Ga", 0.5, 0.0, 0.4774], ["Ga", 0.6667, 0.3333, 0.4774], ["Ga", 0.8333, 0.6667, 0.4774], ["Ga", 0.8333, 0.1667, 0.4774], ["N", 0.1667, 0.6667, 0.464], ["N", 0.3333, 1.0, 0.464], ["N", 0.1667, 0.1667, 0.464], ["N", 0.3333, 0.5, 0.464], ["N", 0.5, 0.8333, 0.464], ["N", 0.5, 0.3333, 0.464], ["N", 0.6667, 0.6667, 0.464], ["N", 0.8333, 1.0, 0.464], ["N", 0.6667, 0.1667, 0.464], ["N", 0.8333, 0.5, 0.464], ["N", 0.0, 0.8333, 0.464], ["N", 1.0, 0.3333, 0.464], ["Ga", 0.1667, 0.6667, 0.4231], ["Ga", 0.3333, 1.0, 0.4231], ["Ga", 0.1667, 0.1667, 0.4231], ["Ga", 0.3333, 0.5, 0.4231], ["Ga", 0.5, 0.8333, 0.4231], ["Ga", 0.5, 0.3333, 0.4231], ["Ga", 0.6667, 0.6667, 0.4231], ["Ga", 0.8333, 1.0, 0.4231], ["Ga", 0.6667, 0.1667, 0.4231], ["Ga", 0.8333, 0.5, 0.4231], ["Ga", 0.0, 0.8333, 0.4231], ["Ga", 1.0, 0.3333, 0.4231], ["N", 0.0, 0.5, 0.4098], ["N", 0.1667, 0.8333, 0.4098], ["N", 0.0, 0.0, 0.4098], ["N", 0.1667, 0.3333, 0.4098], ["N", 0.3333, 0.6667, 0.4098], ["N", 0.3333, 0.1667, 0.4098], ["N", 0.5, 0.5, 0.4098], ["N", 0.6667, 0.8333, 0.4098], ["N", 0.5, 0.0, 0.4098], ["N", 0.6667, 0.3333, 0.4098], ["N", 0.8333, 0.6667, 0.4098], ["N", 0.8333, 0.1667, 0.4098], ["Ga", 0.0, 0.5, 0.3689], ["Ga", 0.1667, 0.8333, 0.3689], ["Ga", 0.0, 0.0, 0.3689], ["Ga", 0.1667, 0.3333, 0.3689], ["Ga", 0.3333, 0.6667, 0.3689], ["Ga", 0.3333, 0.1667, 0.3689], ["Ga", 0.5, 0.5, 0.3689], ["Ga", 0.6667, 0.8333, 0.3689], ["Ga", 0.5, 0.0, 0.3689], ["Ga", 0.6667, 0.3333, 0.3689], ["Ga", 0.8333, 0.6667, 0.3689], ["Ga", 0.8333, 0.1667, 0.3689], ["N", 0.1667, 0.6667, 0.3555], ["N", 0.3333, 1.0, 0.3555], ["N", 0.1667, 0.1667, 0.3555], ["N", 0.3333, 0.5, 0.3555], ["N", 0.5, 0.8333, 0.3555], ["N", 0.5, 0.3333, 0.3555], ["N", 0.6667, 0.6667, 0.3555], ["N", 0.8333, 1.0, 0.3555], ["N", 0.6667, 0.1667, 0.3555], ["N", 0.8333, 0.5, 0.3555], ["N", 0.0, 0.8333, 0.3555], ["N", 1.0, 0.3333, 0.3555], ["H", 0.3333, 1.0, 0.3342], ["H", 0.1667, 0.1667, 0.3342], ["H", 0.3333, 0.5, 0.3342], ["H", 0.5, 0.8333, 0.3342], ["H", 0.6667, 0.6667, 0.3342], ["H", 0.6667, 0.1667, 0.3342], ["H", 0.8333, 0.5, 0.3342], ["H", 0.0, 0.8333, 0.3342], ["H", 1.0, 0.3333, 0.3342], ["Ga", 0.9853, 0.4964, 0.9987], ["Ga", 0.1641, 0.8371, 0.9999], ["Ga", 0.9936, 0.9938, 0.0009], ["Ga", 0.1641, 0.3375, 0.0012], ["Ga", 0.3276, 0.6745, 0.996], ["Ga", 0.3245, 0.1753, 0.0012], ["Ga", 0.5152, 0.5081, 0.9988], ["Ga", 0.6627, 0.843, 0.0066], ["Ga", 0.5002, 0.0277, 0.9975], ["Ga", 0.6538, 0.3224, 0.998], ["Ga", 0.8158, 0.6598, 0.0003], ["Ga", 0.8346, 0.1706, 0.0005], ["N", 0.1581, 0.6635, 0.012], ["N", 0.3287, 0.0077, 0.0138], ["N", 0.1561, 0.1652, 0.0144], ["N", 0.3408, 0.5101, 0.01], ["N", 0.4945, 0.8464, 0.0104], ["N", 0.4973, 0.3382, 0.0141], ["N", 0.6627, 0.6781, 0.0159], ["N", 0.8332, 0.0039, 0.0145], ["N", 0.6714, 0.1703, 0.0148], ["N", 0.8201, 0.4949, 0.0131], ["N", 0.9914, 0.8242, 0.0134], ["N", 0.9982, 0.3389, 0.0135], ["Ga", 0.1646, 0.6654, 0.053], ["Ga", 0.3331, 0.0011, 0.054], ["Ga", 0.1658, 0.1662, 0.0546], ["Ga", 0.3358, 0.5024, 0.0526], ["Ga", 0.4967, 0.8353, 0.0535], ["Ga", 0.5006, 0.3341, 0.0542], ["Ga", 0.6665, 0.6668, 0.0557], ["Ga", 0.835, 0.0021, 0.0551], ["Ga", 0.6672, 0.1674, 0.0544], ["Ga", 0.8313, 0.4984, 0.0536], ["Ga", 0.999, 0.8313, 0.0539], ["Ga", 0.9994, 0.3345, 0.054], ["N", 0.0, 0.5, 0.0676], ["N", 0.1667, 0.8333, 0.0676], ["N", 0.0, 0.0, 0.0676], ["N", 0.1667, 0.3333, 0.0676], ["N", 0.3333, 0.6667, 0.0676], ["N", 0.3333, 0.1667, 0.0676], ["N", 0.5, 0.5, 0.0676], ["N", 0.6667, 0.8333, 0.0676], ["N", 0.5, 0.0, 0.0676], ["N", 0.6667, 0.3333, 0.0676], ["N", 0.8333, 0.6667, 0.0676], ["N", 0.8333, 0.1667, 0.0676], ["Ga", 0.0, 0.5, 0.1085], ["Ga", 0.1667, 0.8333, 0.1085], ["Ga", 0.0, 0.0, 0.1085], ["Ga", 0.1667, 0.3333, 0.1085], ["Ga", 0.3333, 0.6667, 0.1085], ["Ga", 0.3333, 0.1667, 0.1085], ["Ga", 0.5, 0.5, 0.1085], ["Ga", 0.6667, 0.8333, 0.1085], ["Ga", 0.5, 0.0, 0.1085], ["Ga", 0.6667, 0.3333, 0.1085], ["Ga", 0.8333, 0.6667, 0.1085], ["Ga", 0.8333, 0.1667, 0.1085], ["N", 0.1667, 0.6667, 0.1218], ["N", 0.3333, 1.0, 0.1218], ["N", 0.1667, 0.1667, 0.1218], ["N", 0.3333, 0.5, 0.1218], ["N", 0.5, 0.8333, 0.1218], ["N", 0.5, 0.3333, 0.1218], ["N", 0.6667, 0.6667, 0.1218], ["N", 0.8333, 1.0, 0.1218], ["N", 0.6667, 0.1667, 0.1218], ["N", 0.8333, 0.5, 0.1218], ["N", 0.0, 0.8333, 0.1218], ["N", 1.0, 0.3333, 0.1218], ["Ga", 0.1667, 0.6667, 0.1627], ["Ga", 0.3333, 1.0, 0.1627], ["Ga", 0.1667, 0.1667, 0.1627], ["Ga", 0.3333, 0.5, 0.1627], ["Ga", 0.5, 0.8333, 0.1627], ["Ga", 0.5, 0.3333, 0.1627], ["Ga", 0.6667, 0.6667, 0.1627], ["Ga", 0.8333, 1.0, 0.1627], ["Ga", 0.6667, 0.1667, 0.1627], ["Ga", 0.8333, 0.5, 0.1627], ["Ga", 0.0, 0.8333, 0.1627], ["Ga", 1.0, 0.3333, 0.1627], ["N", 0.0, 0.5, 0.176], ["N", 0.1667, 0.8333, 0.176], ["N", 0.0, 0.0, 0.176], ["N", 0.1667, 0.3333, 0.176], ["N", 0.3333, 0.6667, 0.176], ["N", 0.3333, 0.1667, 0.176], ["N", 0.5, 0.5, 0.176], ["N", 0.6667, 0.8333, 0.176], ["N", 0.5, 0.0, 0.176], ["N", 0.6667, 0.3333, 0.176], ["N", 0.8333, 0.6667, 0.176], ["N", 0.8333, 0.1667, 0.176], ["Ga", 0.0, 0.5, 0.2169], ["Ga", 0.1667, 0.8333, 0.2169], ["Ga", 0.0, 0.0, 0.2169], ["Ga", 0.1667, 0.3333, 0.2169], ["Ga", 0.3333, 0.6667, 0.2169], ["Ga", 0.3333, 0.1667, 0.2169], ["Ga", 0.5, 0.5, 0.2169], ["Ga", 0.6667, 0.8333, 0.2169], ["Ga", 0.5, 0.0, 0.2169], ["Ga", 0.6667, 0.3333, 0.2169], ["Ga", 0.8333, 0.6667, 0.2169], ["Ga", 0.8333, 0.1667, 0.2169], ["N", 0.1667, 0.6667, 0.2303], ["N", 0.3333, 1.0, 0.2303], ["N", 0.1667, 0.1667, 0.2303], ["N", 0.3333, 0.5, 0.2303], ["N", 0.5, 0.8333, 0.2303], ["N", 0.5, 0.3333, 0.2303], ["N", 0.6667, 0.6667, 0.2303], ["N", 0.8333, 1.0, 0.2303], ["N", 0.6667, 0.1667, 0.2303], ["N", 0.8333, 0.5, 0.2303], ["N", 0.0, 0.8333, 0.2303], ["N", 1.0, 0.3333, 0.2303], ["H", 0.3333, 1.0, 0.2516], ["H", 0.1667, 0.1667, 0.2516], ["H", 0.3333, 0.5, 0.2516], ["H", 0.5, 0.8333, 0.2516], ["H", 0.6667, 0.6667, 0.2516], ["H", 0.6667, 0.1667, 0.2516], ["H", 0.8333, 0.5, 0.2516], ["H", 0.0, 0.8333, 0.2516], ["H", 1.0, 0.3333, 0.2516], ["O", 0.0454, 0.7263, 0.7507], ["N", 0.4771, 0.9727, 0.8765], ["N", 0.6691, 0.5579, 0.9694], ["N", 0.54, 0.1764, 0.9683], ["N", 0.2248, 0.9216, 0.8519], ["Si", 0.0345, 0.5522, 0.8762], ["O", 0.5418, 0.713, 0.7975], ["O", 0.8093, 0.5001, 0.7598], ["N", 0.5869, 0.9539, 0.8256], ["N", 0.9446, 0.8991, 0.621], ["N", 0.8511, 0.7923, 0.7666], ["Si", 0.3326, 0.6069, 0.6733], ["N", 0.4587, 0.2402, 0.8491], ["Si", 0.2019, 0.1195, 0.7828], ["O", 0.8253, 0.1469, 0.9635], ["O", 0.2917, 0.5998, 0.8199], ["Si", 0.2382, 0.7761, 0.942], ["N", 0.87, 0.6196, 0.6251], ["O", 0.2193, 0.4436, 0.6758], ["Si", 0.1695, 0.6108, 0.8344], ["O", 0.2509, 0.6931, 0.6636], ["N", 0.5513, 0.8939, 0.6793], ["N", 0.9981, 0.8374, 0.8236], ["Si", 0.909, 0.2835, 0.8355], ["B", 0.1181, 0.8238, 0.8317], ["N", 0.6588, 0.3668, 0.7205], ["Si", 0.5067, 0.0169, 0.6882], ["O", 0.9235, 0.0432, 0.661], ["O", 0.2029, 0.8684, 0.9631], ["N", 0.0116, 0.4622, 0.8444], ["O", 0.2842, 0.3847, 0.9192], ["O", 0.1026, 0.1228, 0.9265], ["Si", 0.8946, 0.0827, 0.8062], ["Si", 0.6157, 0.6513, 0.8749], ["O", 0.9575, 0.2949, 0.6601], ["B", 0.922, 0.3649, 0.6792], ["Si", 0.9027, 0.8786, 0.847], ["B", 0.5212, 0.0018, 0.8053], ["O", 0.1957, 0.0953, 0.669], ["N", 0.5095, 0.2688, 0.6687], ["Si", 0.3969, 0.5635, 0.8033], ["B", 0.7445, 0.3766, 0.744], ["Si", 0.8411, 0.4594, 0.6368], ["O", 0.6621, 0.3205, 0.8937], ["N", 0.8374, 0.206, 0.8032], ["N", 0.3344, 0.2257, 0.9607], ["N", 0.3676, 0.9839, 0.6664], ["O", 0.092, 0.6513, 0.9296], ["Si", 0.5854, 0.5999, 0.6572], ["B", 0.46, 0.9295, 0.9059], ["N", 0.7679, 0.2076, 0.8598], ["Si", 0.9834, 0.8861, 0.7903], ["O", 0.9815, 0.6672, 0.8788], ["Si", 0.2168, 0.2607, 0.9429], ["Si", 0.7702, 0.8778, 0.7525], ["Si", 0.6589, 0.31, 0.688], ["N", 0.806, 0.9108, 0.8224], ["O", 0.9694, 0.8587, 0.9137], ["N", 0.0021, 0.1958, 0.8345], ["Si", 0.9629, 0.9757, 0.9333], ["O", 0.311, 0.4857, 0.7764], ["N", 0.7972, 0.6453, 0.7173], ["N", 0.7146, 0.8355, 0.7187], ["N", 0.465, 0.6568, 0.6491], ["N", 0.5609, 0.0387, 0.7763], ["Si", 0.6129, 0.5009, 0.7177], ["N", 0.5628, 0.5166, 0.686], ["Si", 0.3498, 0.3031, 0.8358], ["Si", 0.3423, 0.4107, 0.7502], ["O", 0.3941, 0.2409, 0.9019], ["Si", 0.6734, 0.8908, 0.9072], ["Si", 0.5399, 0.834, 0.6445], ["B", 0.0818, 0.1658, 0.8542], ["Si", 0.8099, 0.7794, 0.6983], ["B", 0.8051, 0.109, 0.9369], ["O", 0.9102, 0.4547, 0.9622], ["O", 0.0215, 0.0255, 0.8626], ["O", 0.0718, 0.1895, 0.702], ["B", 0.7335, 0.5709, 0.9455], ["O", 0.7658, 0.2663, 0.7513], ["O", 0.3205, 0.7109, 0.9589], ["N", 0.509, 0.4881, 0.7436], ["N", 0.9611, 0.4293, 0.621], ["O", 0.4195, 0.0253, 0.814], ["N", 0.7528, 0.7583, 0.6637], ["B", 0.4393, 0.1975, 0.958], ["O", 0.4252, 0.4532, 0.8207], ["O", 0.1351, 0.722, 0.8185], ["O", 0.763, 0.1755, 0.9179], ["O", 0.6093, 0.7221, 0.905], ["N", 0.8173, 0.9881, 0.9266], ["N", 0.1581, 0.8299, 0.627], ["N", 0.3818, 0.1888, 0.6245], ["B", 0.0064, 0.3397, 0.6337], ["Si", 0.2925, 0.8523, 0.8757], ["Si", 0.4522, 0.9456, 0.7493], ["N", 0.7987, 0.0211, 0.7693], ["O", 0.2903, 0.8525, 0.7578], ["O", 0.5532, 0.9145, 0.9219], ["Si", 0.7856, 0.2797, 0.8926], ["O", 0.9594, 0.9332, 0.9653], ["O", 0.6548, 0.1603, 0.6861], ["Si", 0.3492, 0.1257, 0.6586], ["N", 0.3146, 0.8691, 0.9122], ["Si", 0.3381, 0.3487, 0.8911], ["N", 0.21, 0.6719, 0.8686], ["O", 0.9758, 0.9098, 0.698], ["Si", 0.1251, 0.3553, 0.703], ["O", 0.4071, 0.6544, 0.7037], ["O", 0.0878, 0.2938, 0.6216], ["N", 0.7973, 0.7377, 0.8701], ["O", 0.2225, 0.4083, 0.7295], ["O", 0.4553, 0.0214, 0.72], ["N", 0.8231, 0.4137, 0.6711], ["O", 0.9911, 0.3857, 0.7041], ["O", 0.144, 0.3142, 0.9643], ["N", 0.8201, 0.5853, 0.9239], ["N", 0.5148, 0.471, 0.8795], ["Si", 0.0466, 0.0626, 0.6824], ["Si", 0.7414, 0.1434, 0.7729], ["Si", 0.5483, 0.801, 0.7097], ["N", 0.9385, 0.4301, 0.9013], ["Si", 0.9388, 0.5189, 0.9314], ["O", 0.704, 0.9529, 0.8756], ["Si", 0.9912, 0.7834, 0.6308], ["O", 0.0247, 0.06, 0.7907], ["N", 0.2701, 0.157, 0.8151], ["N", 0.6906, 0.9028, 0.6249], ["O", 0.5138, 0.8466, 0.7395], ["N", 0.5539, 0.4946, 0.6276], ["B", 0.1636, 0.8439, 0.7603], ["Si", 0.6319, 0.029, 0.8586], ["Si", 0.3437, 0.0776, 0.835], ["Si", 0.2912, 0.836, 0.6461], ["Si", 0.528, 0.3161, 0.8804], ["Si", 0.529, 0.3358, 0.6361], ["N", 0.145, 0.9485, 0.7742], ["O", 0.6796, 0.3445, 0.6225], ["O", 0.5626, 0.7101, 0.8494], ["N", 0.4191, 0.8516, 0.6221], ["Si", 0.8891, 0.7141, 0.8969], ["N", 0.2295, 0.2808, 0.8624], ["Si", 0.8757, 0.6613, 0.7482], ["Si", 0.6254, 0.8211, 0.8232], ["Si", 0.8253, 0.9049, 0.643], ["O", 0.2662, 0.2396, 0.7602]]}, "definitions": "The barrier for holes is the channel's valence edge less the insulator's, and that for electrons is the insulator's conduction edge less the channel's. By our own rule, the glass's valence edge passes over one filled level for every 20 anions, which in oxides usually puts it 0.2 to 0.7 eV under the highest, and with nitrogen can put it further. Its conduction edge passes over up to as many empty levels that are spread over fewer than ten atoms.", "run_times": ["r²SCAN and HSE06 on the channel's crystal (4 atoms): 11 s on 16 vCPUs (Intel Xeon).", "melt, quench and vibrations of the glass with PET-MAD, 6 runs (126 atoms): 1,776 to 2,958 s each on 4 vCPUs (AMD EPYC).", "r²SCAN relaxation of the glass in the DFT code, with no result, 2 runs: 561 to 860 s each on 16 vCPUs (Intel Xeon).", "r²SCAN relaxation of the glass in the DFT code, 4 runs (126 atoms): 161 to 242 s each on 16 vCPUs (Intel Xeon).", "levels of the glass in the DFT code, once with HSE06 and twice with dielectric-dependent PBE0, 4 runs (126 atoms): 250 to 568 s each on 16 vCPUs (Intel Xeon).", "melt and quench of the insulator on the channel with PET-MAD, 10 runs (314 atoms): 845 to 1,310 s each on 16 vCPUs (AMD EPYC, Intel Xeon).", "r²SCAN relaxation of the stack in the DFT code, 10 runs (404 atoms): 379 to 2,230 s each on 16 vCPUs (Intel Xeon)."]}